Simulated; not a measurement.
{"formula": "Ca3Al2Si3O12", "space_group": "Ia-3d", "property": "Raman spectrum", "method": {"name": "harmonic modes at Γ, from force constants, Born charges and Raman tensors by perturbation theory in r²SCAN, with Placzek's formula for a powder's areas at 532 nm and 300 K, off resonance", "program": "The DFT code, with our own scripts for the modes, their symmetries and their areas", "known_error": "In our tests on 40 insulators, half of 110 measured Raman lines were met within 1.4%, and nine in ten within 7%; the line of largest area was the one that is measured strongest in 8 of 10 crystals (whose spectra we took from memory), and no efficiency was set against a measured one."}, "notes": ["Strongest means of largest area. Widths aren't calculated, and a narrow line may stand taller.", "Only a few kinds of bond are examined in naming a mode's motion, so it may also stretch others.", "The remaining notes are on the crystal's structure and ground state.", "The gap in r²SCAN is typically 20 to 30% too narrow, by our tests."], "structure": {"cell": {"a": 11.846}, "sites": [["Ca", "24c", 0.125, 0, 0.25], ["Al", "16a", 0, 0, 0], ["Si", "24d", 0.375, 0, 0.25], ["O", "96h", 0.0383, 0.0451, 0.6512]], "relaxed_in": "r²SCAN", "starting_structure": "a measured one from the Crystallography Open Database"}, "values": {"lines_allowed_by_symmetry": 25, "strongest_line_cm-1": 878, "strongest_line_percent_of_area": 42, "strongest_line_efficiency_1e-9_per_cm_per_sr": 23, "total_efficiency_1e-9_per_cm_per_sr": 54, "lines": [{"frequency_cm-1": 179, "symmetry": "T2g", "area_percent_of_strongest": "<1", "kinetic_energy_and_motion": "Ca 87%"}, {"frequency_cm-1": 181, "symmetry": "Eg", "area_percent_of_strongest": 6, "kinetic_energy_and_motion": "Ca 39%, O 39%, Si 21%; shifts SiO₄ groups"}, {"frequency_cm-1": 239, "symmetry": "T2g", "area_percent_of_strongest": 1, "kinetic_energy_and_motion": "O 62%, Si 23%; shifts SiO₄ groups"}, {"frequency_cm-1": 244, "symmetry": "T2g", "area_percent_of_strongest": 10, "kinetic_energy_and_motion": "O 48%, Ca 44%"}, {"frequency_cm-1": 277, "symmetry": "T2g", "area_percent_of_strongest": 9, "kinetic_energy_and_motion": "Ca 39%, O 38%, Si 23%"}, {"frequency_cm-1": 319, "symmetry": "Eg", "area_percent_of_strongest": 1, "kinetic_energy_and_motion": "O 94%; turns SiO₄ groups"}, {"frequency_cm-1": 330, "symmetry": "T2g", "area_percent_of_strongest": 2, "kinetic_energy_and_motion": "O 84%"}, {"frequency_cm-1": 350, "symmetry": "T2g", "area_percent_of_strongest": "<1", "kinetic_energy_and_motion": "O 60%, Si 40%; shifts SiO₄ groups"}, {"frequency_cm-1": 368, "symmetry": "Eg", "area_percent_of_strongest": 15, "kinetic_energy_and_motion": "O 81%, Ca 17%; bends SiO₄ groups"}, {"frequency_cm-1": 374, "symmetry": "A1g", "area_percent_of_strongest": 36, "kinetic_energy_and_motion": "O 100%; turns SiO₄ groups"}, {"frequency_cm-1": 386, "symmetry": "T2g", "area_percent_of_strongest": 1, "kinetic_energy_and_motion": "O 85%; turns SiO₄ groups"}, {"frequency_cm-1": 414, "symmetry": "Eg", "area_percent_of_strongest": 10, "kinetic_energy_and_motion": "O 59%, Ca 36%"}, {"frequency_cm-1": 477, "symmetry": "T2g", "area_percent_of_strongest": 1, "kinetic_energy_and_motion": "O 88%; bends SiO₄ groups"}, {"frequency_cm-1": 510, "symmetry": "T2g", "area_percent_of_strongest": 4, "kinetic_energy_and_motion": "O 83%, Si 17%; bends SiO₄ groups"}, {"frequency_cm-1": 528, "symmetry": "Eg", "area_percent_of_strongest": 1, "kinetic_energy_and_motion": "O 99%; bends SiO₄ groups"}, {"frequency_cm-1": 551, "symmetry": "A1g", "area_percent_of_strongest": 5, "kinetic_energy_and_motion": "O 100%; bends SiO₄ groups"}, {"frequency_cm-1": 573, "symmetry": "T2g", "area_percent_of_strongest": "<1", "kinetic_energy_and_motion": "O 92%; bends SiO₄ groups"}, {"frequency_cm-1": 588, "symmetry": "Eg", "area_percent_of_strongest": "<1", "kinetic_energy_and_motion": "O 77%, Si 22%; bends SiO₄ groups"}, {"frequency_cm-1": 628, "symmetry": "T2g", "area_percent_of_strongest": "<1", "kinetic_energy_and_motion": "O 82%, Si 17%; bends SiO₄ groups"}, {"frequency_cm-1": 829, "symmetry": "Eg", "area_percent_of_strongest": "<1", "kinetic_energy_and_motion": "O 100%; stretches Si–O symmetrically"}, {"frequency_cm-1": 831, "symmetry": "T2g", "area_percent_of_strongest": 14, "kinetic_energy_and_motion": "O 55%, Si 45%; stretches Si–O antisymmetrically"}, {"frequency_cm-1": 854, "symmetry": "T2g", "area_percent_of_strongest": 10, "kinetic_energy_and_motion": "O 55%, Si 45%; stretches Si–O antisymmetrically"}, {"frequency_cm-1": 878, "symmetry": "A1g", "area_percent_of_strongest": 100, "kinetic_energy_and_motion": "O 100%; stretches Si–O symmetrically"}, {"frequency_cm-1": 884, "symmetry": "Eg", "area_percent_of_strongest": "<1", "kinetic_energy_and_motion": "O 51%, Si 48%; stretches Si–O antisymmetrically"}, {"frequency_cm-1": 1008, "symmetry": "T2g", "area_percent_of_strongest": 6, "kinetic_energy_and_motion": "O 60%, Si 39%; stretches Si–O antisymmetrically"}], "optical_modes_by_where_symmetry_allows_them": {"Raman": "3A1g + 8Eg + 14T2g", "infrared": "17T1u", "neither Raman nor infrared": "5A1u + 5A2g + 5A2u + 10Eu + 14T1g + 16T2u"}, "mean_electronic_permittivity": 3.05}, "ground_state": {"method": "r²SCAN", "program": "dft", "energy_above_hull_meV_per_atom": 0, "magnetic_order": "none"}, "notes_on_the_results": {"notes": ["In the vibration at 878 cm⁻¹, with the largest move of an atom taken as 0.1 Å, the first-order changes of length include +0.10 Å for Si–O (1.65 Å long), −0.08 Å for Al–O (1.92 Å long) and −0.04 to 0.00 Å for Ca–O (2.32 to 2.49 Å long, and changing most at 2.49).", "A separate calculation of its harmonic spectrum, by frozen waves, found no imaginary mode at its own wavevectors."]}, "run_times": {"this_property": ["r²SCAN DFPT Γ-point phonons, permittivity and Born charges with their ground state (80 atoms, 3×3×3 k-mesh, further k-points of its own for the field's response): 9.0 min on 16 vCPUs (Intel Xeon).", "r²SCAN DFPT Raman tensors and χ⁽²⁾ with their ground state (80 atoms, 2×2×2 k-mesh, further k-points of its own for the field's response): 2.8 min on 16 vCPUs (AMD EPYC).", "Together these used 3.1 vCPU-hours."]}}